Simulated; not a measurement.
{"formula": "BaSbF7", "space_group": "P-1", "property": "refractive index and optical absorption", "method": {"name": "r²SCAN by independent particles, moved to HSE06's gap, without excitons, local fields, phonons or spin–orbit coupling", "program": "dft", "known_error": "In our tests on 54 crystals with direct gaps over 1.2 eV, it missed the refractive index measured below the gap by 3% on average, while Abbe numbers were about a quarter too high, and absorption near the edge was often only half the measured."}, "notes": ["If p, d or f levels of Sb form a band edge, spin–orbit coupling mixes them, which can brighten a weak or forbidden transition, though not one that parity forbids, and can shrink the spread between polarisations.", "The onsets rest on HSE06's gap, which is too narrow in such halides, and leave out excitons, which lower a real edge and so take back part of that error. In our tests on five, that gap lay from 1.5 eV under the measured edge of absorption to 0.3 above it.", "The remaining notes are on the crystal's structure and ground state.", "The gap of a halide in r²SCAN is typically 25 to 35% too narrow, by our tests."], "values": {"refractive_index_at_long_wavelengths": 1.5, "electronic_permittivity": 2.24, "refractive_index_at_589_nm": 1.51, "refractive_index_at_589_nm_by_polarisation": {"at 19° from b": 1.49, "at 34° from a": 1.51, "at 37° from c": 1.52}, "birefringence_at_long_wavelengths": 0.021, "birefringence_at_589_nm": 0.022, "abbe_number": 85, "onset_of_direct_absorption_at_1_per_μm_eV": 6.11, "onset_above_band_gap_eV": 0.44, "onset_of_direct_absorption_at_10_per_μm_eV": 8.22, "direct_absorption_at_589_nm_per_μm": 0, "efficiency_of_an_ideal_solar_cell_0.5_μm_thick_by_direct_absorption_percent": 0.0}, "structure": {"cell": {"a": 4.814, "b": 7.635, "c": 7.823, "alpha": 107.24, "beta": 102.82, "gamma": 90.29}, "sites": [["Ba", "2i", 0.1641, 0.3441, 0.2804], ["Sb", "2i", 0.3541, 0.1822, 0.7834], ["F", "2i", 0.0667, 0.0553, 0.8434], ["F", "2i", 0.1143, 0.1814, 0.5569], ["F", "2i", 0.2111, 0.4054, 0.9062], ["F", "2i", 0.2892, 0.5657, 0.6055], ["F", "2i", 0.3516, 0.6897, 0.2654], ["F", "2i", 0.4107, 0.8027, 0.9815], ["F", "2i", 0.4892, 0.9537, 0.6758]], "relaxed_in": "r²SCAN", "starting_structure": "a guess, made by putting other elements into another crystal's structure, and relaxing or resizing it with learned potentials"}, "ground_state": {"method": "r²SCAN", "program": "dft", "energy_above_hull_meV_per_atom": 0, "magnetic_order": "none"}, "notes_on_the_results": {"notes": ["Every transition is moved up by 1.33 eV, which makes the least direct gap 5.66 eV, as in HSE06. That is also its band gap.", "The transition across r²SCAN's least direct gap, at Γ, is weak: its Kane energy 2|p|²/m is 0.07 eV, as a mean over polarisations. The first transition at that point whose mean Kane energy is 1 eV or more lies 2.24 eV higher.", "Direct absorption that is under 1 per μm, but can still matter in a thick piece, begins at the least direct gap of 5.66 eV.", "Some polarisation reaches 1 per μm at 6.03 eV, and at 6.75 eV all of them do, a spread of 0.72 eV. The first polarisation lies at 40° from c and the last at 4° from a, 83° apart.", "Up to 13 eV, the mean ε₂, smoothed, has peaks of 0.18 at 6.8 eV, 1.0 at 9.0 eV and 4.0 at 11.8 eV."]}, "run_times": {"this_property": ["HSE06 single point with band energies (18 atoms, 20 k-points, bands at 6 k-points): 20 s on 16 vCPUs (AMD EPYC).", "r²SCAN single point with independent-particle optics, 2 runs (18 atoms, 72 k-points): 16 s (1 k-point for the optics, 43 empty bands) and 5.7 min (67 empty bands) on 16 vCPUs (AMD EPYC).", "Together these used 1.7 vCPU-hours."]}}